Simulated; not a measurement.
{"formula": "Sc4C2PS", "space_group": "P-6m2", "property": "orbital make-up of the electronic states", "method": {"name": "r²SCAN, with Löwdin's projections of the states", "program": "our DFT code", "known_error": "In our tests on 61 crystals, our DFT code and VASP agreed within 0.05 eV on a centre and 1 point on a share nine times in ten, but another choice of orbitals often changes a share by 10 to 60% of itself, and typically moves a centre by 0.1 eV, or by 0.3 for an early metal's d and 0.7 for a metal's p."}, "notes": ["Our DFT code projects the states on free atoms' orbitals, made orthogonal by Löwdin's method, and our own script averages over energy, so counts and shares are approximate.", "A shell's centre is the mean energy of the middle 80% of its filled states, over all its element's atoms, and its marks are the means around their 10% and 90% points. Its count includes its share of the bonds, so a formally empty shell has one too.", "Energies are from the Fermi level, and states are counted down to −17 eV. A shell may have gaps between its marks, so its centre is a mean and needn't be a level. Weight in a distant band can pull a mark far out, and the centre too.", "Densities of states are of both spins, and are converged to about 5%, except beside narrow peaks and in dips. Those at the Fermi level are averaged over about 0.1 eV, so beside a steep edge they take in its tail.", "The rest of the states lies in shells that aren't named, such as most elements' outer s, or in no orbital, as between the atoms. Most metals' empty p shells aren't projected on, so their neighbours' counts and shares take in part of that weight.", "The d shell of Sc is wide enough to take in part of the neighbours' states, so its weight in the filled states and at the Fermi level can be too high."], "structure": {"cell": {"a": 3.412, "c": 12.285}, "sites": [["Sc", "2g", 0, 0, 0.3562], ["Sc", "2h", "1/3", "2/3", 0.1551], ["C", "2i", "2/3", "1/3", 0.2562], ["P", "1a", 0, 0, 0], ["S", "1d", "1/3", "2/3", 0.5]], "relaxed_in": "r²SCAN", "starting_structure": "a calculated one from the Open Quantum Materials Database"}, "values": {"filled_shells": {"Sc 3d": {"electrons_per_atom": 1.7, "centre_eV": null, "lower_mark_eV": null, "upper_mark_eV": -0.6}, "C 2p": {"electrons_per_atom": 3.5, "centre_eV": -1.27, "lower_mark_eV": -2.6, "upper_mark_eV": -0.6}, "P 3p": {"electrons_per_atom": 3.8, "centre_eV": -2.23, "lower_mark_eV": -3.8, "upper_mark_eV": -0.6}, "S 3p": {"electrons_per_atom": 4.8, "centre_eV": -3.42, "lower_mark_eV": -4.8, "upper_mark_eV": -1.6}}, "states_at_the_fermi_level_per_eV_per_atom": 0.15, "mean_states_per_eV_per_atom_in_ranges_from_the_fermi_level": {"−1.5 to 0 eV": 0.8, "−0.3 to 0 eV": 0.21, "0 to 0.3 eV": 0.16, "0 to 1.5 eV": 0.18}, "shares_at_the_fermi_level_percent": {"P 3p": 50, "Sc 3d": 27, "C 2p": 16, "S 3p": 2, "the rest": 4}, "states_at_the_fermi_level_per_eV_per_atom_of_its_element": {"Sc 3d": 0.08, "C 2p": 0.095, "P 3p": 0.59, "S 3p": 0.028}}, "ground_state": {"method": "r²SCAN", "program": "our DFT code", "energy_above_hull_meV_per_atom": 97, "magnetic_order": "none"}, "notes_on_the_results": {"notes": ["Part of Sc 3d lies far down, among the s bands, which pull its lower mark down to −7.9 eV, and can pull its centre too, which comes out at −2.20 eV, so neither is given as a value.", "Within 1.5 eV of the Fermi level the density of states, per eV and atom and averaged over about 0.1 eV, is highest (1.57) at −0.80 eV. It stays above half of that from −1.23 to −0.63 eV. Within 1.5 eV of the Fermi level it is lowest (0.093) at +0.50 eV."]}, "run_times": {"this_property": ["Our DFT code, r²SCAN single point with density of states (8 atoms, 432 k-points, 2,904-point k-mesh for the density of states): 30 s on 4 vCPUs (AMD EPYC)."]}}